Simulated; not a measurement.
{"formula": "La6Mg3Zn", "space_group": "P2_1/m", "property": "orbital make-up of the electronic states", "method": {"name": "r²SCAN, with Löwdin's projections of the states", "program": "our DFT code", "known_error": "In our tests on 61 crystals, our DFT code and VASP agreed within 0.05 eV on a centre and 1 point on a share nine times in ten, but another choice of orbitals often changes a share by 10 to 60% of itself, and typically moves a centre by 0.1 eV, or by 0.3 for an early metal's d and 0.7 for a metal's p."}, "notes": ["Our DFT code projects the states on free atoms' orbitals, made orthogonal by Löwdin's method, and our own script averages over energy, so counts and shares are approximate.", "A shell's centre is the mean energy of the middle 80% of its filled states, over all its element's atoms, and its marks are the means around their 10% and 90% points. Its count includes its share of the bonds, so a formally empty shell has one too.", "In our tests against measurement (in arXiv:1505.05245 and arXiv:2007.11150), r²SCAN put the d states of Zn and Cd 1.6 to 3.2 eV too high.", "Energies are from the Fermi level, and states are counted down to −12 eV, or −17 for La 5d and Zn 3d. A shell may have gaps between its marks, so its centre is a mean and needn't be a level. Weight in a distant band can pull a mark far out, and the centre too.", "Densities of states are of both spins, and are converged to about 5%, except beside narrow peaks and in dips. Those at the Fermi level are averaged over about 0.1 eV, so beside a steep edge they take in its tail.", "The rest of the states lies in shells that aren't named, such as most elements' outer s, or in no orbital, as between the atoms. Most metals' empty p shells aren't projected on, so their neighbours' counts and shares take in part of that weight.", "The d shell of La is wide enough to take in part of the neighbours' states, so its weight in the filled states and at the Fermi level can be too high.", "The f shell of La is empty in the free atom, so its count is mixed in from other states, and its weight in the filled states and at the Fermi level depends much on the projection."], "caution": "The crystal's structure or ground state is in some doubt; see the notes after the results.", "values": {"filled_shells": {"La 5d": {"electrons_per_atom": 2.6, "centre_eV": -1.05, "lower_mark_eV": -2.9, "upper_mark_eV": -0.2}, "La 4f": {"electrons_per_atom": 0.1, "centre_eV": -0.64, "lower_mark_eV": -2.0, "upper_mark_eV": -0.1}, "Zn 3d": {"electrons_per_atom": 9.9, "centre_eV": -7.1, "lower_mark_eV": -7.1, "upper_mark_eV": -7.0}}, "states_at_the_fermi_level_per_eV_per_atom": 1.0, "mean_states_per_eV_per_atom_in_ranges_from_the_fermi_level": {"−1.5 to 0 eV": 1.05, "−0.3 to 0 eV": 1.08, "0 to 0.3 eV": 1.07, "0 to 1.5 eV": 1.28}, "shares_at_the_fermi_level_percent": {"La 5d": 77, "La 4f": 7, "the rest": 16}, "states_at_the_fermi_level_per_eV_per_atom_of_its_element": {"La 5d": 1.29, "La 4f": 0.11, "Zn 3d": 0.017}}, "structure": {"cell": {"a": 9.607, "b": 5.576, "c": 12.431, "beta": 109.67}, "sites": [["La", "2e", 0.0406, 0.25, 0.4157], ["La", "2e", 0.2621, 0.25, 0.0033], ["La", "2e", 0.3515, 0.25, 0.3486], ["La", "2e", 0.4205, 0.25, 0.6402], ["La", "2e", 0.6425, 0.25, 0.1889], ["La", "2e", 0.8301, 0.25, 0.83], ["Mg", "2e", 0.1041, 0.25, 0.7191], ["Mg", "2e", 0.7324, 0.25, 0.5205], ["Mg", "2e", 0.9656, 0.25, 0.1272], ["Zn", "2e", 0.5421, 0.25, 0.9156]], "relaxed_in": "r²SCAN", "starting_structure": "a calculated one from the Alexandria database"}, "ground_state": {"method": "r²SCAN", "program": "our DFT code", "energy_above_hull_meV_per_atom": 34, "magnetic_order": "ferromagnetic", "kind_of_order_is_decided_in_this_method": false}, "notes_on_the_results": {"notes": ["Within 1.5 eV of the Fermi level the density of states, per eV and atom and averaged over about 0.1 eV, is highest (2.46) at the upper end of that range. Within 1.5 eV of the Fermi level it is lowest (0.67) at the lower end of that range.", "The remaining notes are on the crystal's structure and ground state.", "The magnetic order is undecided, since the lowest states are too close to rank with confidence. DFT often gives a metal weak moments that the real one lacks, so this one's may not be real."]}, "run_times": {"this_property": ["Our DFT code, r²SCAN single point with density of states (20 atoms, 84 k-points, 576-point k-mesh for the density of states, spin-polarised): 11 min on 16 vCPUs (Intel Xeon)."]}}